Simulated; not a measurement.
{"formula": "Ho(CH3ON)2(HCO2)3", "space_group": "C2", "property": "elastic stiffness", "method": {"name": "r²SCAN, from the stresses under strains of about 1% with the atoms relaxed, at 0 K", "program": "our DFT code", "known_error": "In our tests of r²SCAN on semiconductors and insulators without moments, the bulk modulus was typically 6% from the measured one (167 crystals), and the shear modulus 4%, mostly too high (57)."}, "notes": ["The constants are the independent ones, in Voigt's notation, with x along a and y in the plane of a and b.", "The first three moduli are a polycrystal's, as Hill's means of Reuss's and Voigt's bounds, and they give the sound speeds and the Debye temperature. The hydrostatic bulk modulus is a single crystal's, in the limit of zero pressure. The minimum conductivity is Cahill's estimate of what vibrations alone would carry in the same solid fully disordered, at high temperature, and isn't the crystal's.", "Cahill's estimate counts every atom, as if the stiff vibrations within a molecule carried heat like the rest, so it may be far too high.", "An elastically stable crystal can still have unstable vibrations.", "With 4f held in the core, any softening from those electrons' order or their response to a strain is left out. In our tests on 19 such crystals of trivalent lanthanides, eight of them elements, the bulk modulus was typically 4% from the measured one.", "The remaining notes are on the crystal's structure and ground state.", "Another structure of this formula may hold other molecules, as an isomer does, and then isn't a form of the same compound.", "Ho is calculated as trivalent, with its 4f electrons held in the core, so their moment and levels are left out. Its PAW file is pslibrary's, regenerated with an added f projector that was set by agreement with VASP.", "The gap in r²SCAN is usually too narrow, but the 4f levels that are left out, above all Pr's and Tb's, can really lie inside a wide gap, and make the real one narrower still."], "caution": "The crystal's structure or ground state is in some doubt; see the notes after the results.", "structure": {"cell": {"a": 11.24, "b": 7.048, "c": 6.506, "beta": 108.93}, "sites": [["N", "4c", 0.151, 0, 0.9692], ["H", "2a", 0, 0.6039, 0], ["H", "4c", 0.0113, 0.978, 0.681], ["H", "4c", 0.1249, 0.1371, 0.9736], ["H", "4c", 0.1872, 0.148, 0.3881], ["H", "4c", 0.2197, 0.941, 0.0965], ["Ho", "2b", 0, 0.5179, 0.5], ["C", "2a", 0, 0.449, 0], ["C", "4c", 0.0884, 0.9002, 0.7979], ["C", "4c", 0.2386, 0.2195, 0.5421], ["O", "4c", 0.004, 0.3652, 0.831], ["O", "4c", 0.1116, 0.7322, 0.7652], ["O", "4c", 0.1473, 0.6857, 0.3713], ["O", "4c", 0.1755, 0.3309, 0.619]], "relaxed_in": "r²SCAN", "starting_structure": "a measured one from the Crystallography Open Database"}, "values": {"bulk_modulus_GPa": 39.9, "shear_modulus_GPa": 16.2, "young_modulus_GPa": 42.9, "poisson_ratio": 0.32, "elastically_stable": true, "elastic_constants_GPa": {"C11": 82.3, "C12": 32.7, "C13": 29.3, "C22": 45.2, "C23": 26.4, "C33": 68.8, "C44": 13.6, "C55": 11.9, "C66": 24.2, "C15": 0.9, "C25": -0.7, "C35": -2.3, "C46": 0.8}, "density_g_per_cm3": 2.66, "hydrostatic_bulk_modulus_GPa": 38.3, "bulk_modulus_bounds_GPa": [38.3, 41.5], "shear_modulus_bounds_GPa": [15.3, 17.1], "universal_anisotropy_index": 0.68, "bulk_over_shear_modulus": 2.46, "young_moduli_along_x_y_z_GPa": [56.4, 28.5, 51.2], "linear_compressibilities_along_x_y_z_per_TPa": [3.41, 15.5, 7.21], "longitudinal_sound_speed_km_per_s": 4.81, "transverse_sound_speed_km_per_s": 2.47, "mean_sound_speed_km_per_s": 2.77, "debye_temperature_K": 386, "minimum_lattice_thermal_conductivity_W_per_m_K": 1.2}, "ground_state": {"method": "r²SCAN", "program": "our DFT code", "energy_above_hull_meV_per_atom": 121, "magnetic_order_without_4f_moments": "none"}, "notes_on_the_results": {"notes": ["The remaining notes are on the crystal's structure and ground state.", "Another structure of this formula, one from the Materials Project in space group C222_1, lies 7 meV per atom below the crystal."]}, "run_times": {"this_property": ["Our DFT code, r²SCAN relaxation in a fixed cell for the elastic constants, 9 runs (25 atoms, 72 k-points): from 20 s (5 steps) to 44 s (8 steps) on 16 vCPUs (AMD EPYC), summing to 4.7 min."]}}